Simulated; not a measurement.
{"material": "amorphous SiO₂/largely crystalline HfO₂ with an oxide layer of Mg, at 10.9×10¹⁴ cations/cm²", "family": "thinner and thicker dipole layers between amorphous silica and largely crystalline hafnia", "design": {"dopant": "Mg", "codopant": null, "share": 50, "cations": 12}, "added_cations_1e14_per_cm2": {"Mg": 10.88}, "method": "Learned potentials made this structure. NEP89 quenched the two films, and PET-MAD relaxed them, and then, with every mass set to 25 u, melted the middle of the stack at 5000 K, held it at 3200 K for 4.5 ps, cooled it to 1400 K in 9 ps and then to 100 K, and relaxed it. r²SCAN at 500 eV (PAW, Γ point, dipole correction) then relaxed it for up to 12 steps, towards 0.12 eV/Å. Atoms tagged 0 stayed where the potentials put them, and those tagged 2 moved as one body. The undoped stacks' and crystalline oxides' values were calculated beforehand in the DFT code, with the same PAW files. A threshold shift is the vacuum step of a blank, which is the same stack with a layer of HfO₂, less this stack's. The blank's layer has as many cations as this one. What HSE06 adds to the blank is taken from a blank with eight. No cell was tested for whether bonds still join the silica to the hafnia.", "check_against_measurements": "At this dose the method failed its check. With La, Al and Y, mean shifts from the blank were 0.37 V off, where predicting no shift gives 0.29, though the three came out in the measured order. From the stack with no layer, which wasn't the check's zero, they were 0.20 V off. The measured values were interpolated or scaled from other doses, and the other elements and quantities are unchecked at this one. Measured with Mg alone, in other stacks: −0.2 V (Ritzenthaler et al., ICICDT 2015) and −0.5 V (Sato et al., VLSI Symposium 2008), both at unknown doses.", "limits": "There is no silicon channel, gate metal or fixed charge, and the layer was put at the interface by hand. The potentials have no explicit long-range electrostatics. PET-MAD's energies favour large dipoles more than r²SCAN's do, so it probably exaggerates differences between layers. The slab's free faces can set its gap. The melt's height is fixed by an assumed volume for each oxide, which the added thickness mostly repeats.", "note": "This is one small glass. Its step scatters from glass to glass by 0.6 to 1.2 V, depending on the layer, so only the mean of many is a prediction. A state's shares are as the DFT code divides it among the atoms, and another division would give other shares.", "zero_of_the_shifts": "The blank only adds HfO₂ to HfO₂, which should shift nothing, yet its vacuum step lies 0.41 ± 0.05 V from that of the stack with no layer, for an unknown cause. So the zero of these shifts is unsure by about that much, and those from the blank were mostly more negative than the measured ones.", "threshold_shift_of_all_cells_V": {"mean": -0.498, "standard_error": 0.091, "cells": 128, "mean_from_the_stack_with_no_layer": -0.088}, "r2SCAN": {"vacuum_step_hafnia_less_silica_eV": -0.776, "slab_gap_eV": 4.129, "highest_filled_state_shares": {"O": 0.93, "Si": 0.0, "Hf": 0.02, "Mg": 0.04}, "lowest_empty_state_shares": {"O": 0.4, "Si": 0.0, "Hf": 0.6, "Mg": 0.0}, "threshold_shift_V": -1.311, "largest_force_left_eV_per_angstrom": 0.097, "dopants": {"Mg": {"effective_coordination_number": 4.26, "oxygen_bond_angstrom": 2.033, "share_of_its_oxygens_on_Si": 0.37, "share_of_its_oxygens_on_Hf": 0.71}}, "Si_O_Si_bridges": 41, "oxygens_on_one_Si": 14, "O_O_bonds": 0}, "structure_from_the_learned_potentials": {"cell_angstrom": [10.5, 10.5, 29.0], "elements": "O O Si O Si O O O O O Si Si O O O O O O O Si O O Si O O O O O Si O O O O Si O Si O Si O O Si O O O Si O O O Si O Si Si Si Si Si O O O O O O O O O Si Si Si Si O Si O Si O O O Hf O O O O O O O Hf Hf O O O O O Hf Hf O O O O O O Hf Hf O O Hf O Hf O O Hf Hf O Hf Hf O O Hf O Hf O O Hf O O O O O O Hf O Hf O O Hf O O O Hf O Hf Hf O O Hf Hf O Mg O O Mg O Mg O O Mg O Mg Mg Mg O O Mg Mg O O O O Mg Mg Mg", "tags": "111011001000011111000100110010101011101010011011010000000011000001111111212212121112222111212211112111111221122112221222212122221122111211222112111111111111111111111111", "positions_angstrom": [[3.552, 0.84, 10.047], [10.288, 4.025, 9.435], [2.011, 0.617, 9.556], [2.556, 7.418, 8.783], [10.355, 2.863, 10.586], [7.582, 1.32, 13.258], [2.048, 0.667, 7.956], [3.734, 3.728, 6.023], [1.549, 9.608, 9.899], [0.396, 8.59, 7.739], [4.088, 7.032, 8.433], [5.14, 9.681, 6.904], [4.251, 5.845, 7.346], [0.621, 1.56, 16.148], [9.753, 9.08, 12.236], [6.892, 3.859, 12.446], [0.186, 7.452, 10.133], [1.474, 7.658, 12.403], [7.866, 5.01, 7.634], [4.957, 4.532, 6.707], [5.914, 10.472, 8.106], [8.052, 0.104, 9.543], [1.022, 4.642, 8.597], [4.654, 8.32, 7.643], [6.07, 1.761, 10.471], [6.51, 8.834, 10.287], [7.579, 8.41, 7.934], [7.849, 2.363, 8.373], [7.324, 2.904, 13.741], [9.134, 9.117, 5.862], [0.31, 3.606, 11.925], [1.551, 3.405, 7.685], [7.386, 4.271, 9.971], [1.189, 8.236, 9.087], [3.348, 2.971, 11.371], [10.437, 7.694, 11.751], [3.154, 5.611, 12.017], [7.139, 3.821, 8.453], [4.983, 4.543, 10.557], [9.204, 5.132, 5.491], [3.396, 4.552, 10.845], [6.347, 9.361, 5.829], [3.873, 10.435, 6.231], [2.328, 4.848, 9.632], [2.308, 6.464, 13.126], [7.524, 7.031, 5.748], [5.48, 8.324, 12.53], [0.981, 1.708, 10.207], [2.306, 0.413, 6.373], [4.576, 1.028, 12.536], [7.704, 5.474, 6.085], [7.001, 9.549, 8.929], [0.225, 5.644, 5.878], [2.143, 3.384, 6.143], [7.676, 8.526, 6.309], [5.615, 3.677, 7.924], [6.231, 4.824, 5.679], [2.024, 1.841, 5.639], [4.765, 7.038, 9.919], [8.908, 2.104, 10.804], [0.423, 7.21, 5.422], [0.58, 5.734, 7.472], [1.295, 9.807, 5.707], [1.266, 4.502, 5.314], [0.193, 8.676, 6.147], [5.793, 7.624, 11.084], [6.467, 4.748, 11.199], [7.647, 1.639, 9.847], [6.677, 6.323, 11.487], [4.476, 1.68, 11.09], [5.804, 0.308, 18.113], [0.669, 0.58, 14.834], [9.152, 6.797, 21.852], [3.518, 4.697, 16.576], [7.402, 9.55, 23.625], [5.654, 8.261, 23.245], [3.834, 0.187, 19.998], [2.156, 4.277, 21.662], [3.74, 8.138, 19.454], [3.906, 1.867, 23.684], [5.104, 2.859, 18.537], [7.414, 10.354, 20.051], [5.984, 7.743, 18.551], [9.158, 3.018, 23.25], [0.403, 0.433, 22.151], [5.66, 4.269, 21.665], [0.408, 1.867, 23.678], [0.702, 7.634, 15.601], [0.461, 0.236, 19.998], [9.551, 2.764, 18.355], [9.152, 8.262, 23.244], [9.302, 9.437, 19.506], [3.899, 9.551, 23.619], [7.403, 7.109, 23.672], [3.926, 5.29, 19.796], [2.686, 2.621, 14.448], [2.068, 6.867, 17.642], [1.996, 9.973, 17.741], [7.404, 5.678, 22.145], [7.506, 1.5, 18.38], [8.866, 5.327, 17.687], [4.136, 7.989, 16.483], [5.514, 9.468, 19.509], [2.124, 2.536, 18.399], [2.077, 9.275, 19.617], [3.901, 7.111, 23.671], [3.904, 4.306, 23.617], [4.057, 6.62, 18.092], [2.15, 3.043, 16.311], [0.399, 9.552, 23.616], [3.902, 5.68, 22.145], [7.392, 6.772, 17.488], [7.432, 5.551, 19.998], [7.408, 1.865, 23.686], [3.904, 0.433, 22.157], [0.405, 4.308, 23.613], [5.183, 8.014, 14.684], [5.658, 9.52, 21.667], [2.154, 6.8, 21.847], [5.658, 3.015, 23.252], [2.156, 1.547, 21.863], [8.829, 7.922, 18.256], [5.653, 6.794, 21.855], [0.462, 8.158, 19.657], [2.151, 9.523, 21.661], [9.156, 4.272, 21.662], [2.157, 3.019, 23.248], [5.657, 1.544, 21.87], [5.326, 3.428, 16.499], [5.214, 9.928, 14.679], [9.154, 1.548, 21.866], [7.405, 0.43, 22.158], [0.369, 5.212, 19.841], [5.823, 5.296, 17.711], [0.54, 1.299, 13.38], [2.153, 8.263, 23.241], [6.809, 7.278, 15.638], [5.82, 4.301, 19.601], [0.403, 5.682, 22.14], [7.408, 4.306, 23.62], [9.148, 9.523, 21.665], [9.059, 4.278, 19.486], [2.233, 8.703, 16.217], [0.404, 7.112, 23.667], [1.784, 2.675, 12.813], [7.286, 2.807, 16.905], [7.407, 2.936, 19.83], [1.689, 5.85, 15.822], [9.082, 0.266, 18.067], [10.028, 4.793, 13.316], [0.635, 4.328, 16.331], [5.966, 2.996, 14.644], [6.098, 10.457, 13.02], [9.646, 6.61, 12.673], [9.243, 3.611, 16.436], [9.985, 8.239, 14.203], [0.107, 6.695, 18.369], [2.136, 10.267, 14.93], [1.377, 5.403, 13.899], [3.911, 1.047, 14.581], [0.407, 1.311, 18.185], [9.891, 10.08, 14.784], [3.32, 7.154, 14.215], [8.669, 3.625, 14.38], [4.045, 1.884, 16.433], [9.363, 0.398, 12.918], [2.107, 4.126, 19.628], [3.867, 1.356, 18.337]]}, "structure_after_r2SCAN": {"cell_angstrom": [10.5, 10.5, 29.0], "elements": "O O Si O Si O O O O O Si Si O O O O O O O Si O O Si O O O O O Si O O O O Si O Si O Si O O Si O O O Si O O O Si O Si Si Si Si Si O O O O O O O O O Si Si Si Si O Si O Si O O O Hf O O O O O O O Hf Hf O O O O O Hf Hf O O O O O O Hf Hf O O Hf O Hf O O Hf Hf O Hf Hf O O Hf O Hf O O Hf O O O O O O Hf O Hf O O Hf O O O Hf O Hf Hf O O Hf Hf O Mg O O Mg O Mg O O Mg O Mg Mg Mg O O Mg Mg O O O O Mg Mg Mg", "tags": "111011001000011111000100110010101011101010011011010000000011000001111111212212121112222111212211112111111221122112221222212122221122111211222112111111111111111111111111", "positions_angstrom": [[3.556, 0.795, 10.009], [10.283, 4.002, 9.412], [2.013, 0.588, 9.547], [2.556, 7.418, 8.783], [10.348, 2.829, 10.546], [7.532, 1.168, 13.097], [2.048, 0.667, 7.956], [3.734, 3.728, 6.023], [1.53, 9.593, 9.914], [0.396, 8.59, 7.739], [4.088, 7.032, 8.433], [5.14, 9.681, 6.904], [4.251, 5.845, 7.346], [0.562, 1.232, 15.953], [9.616, 8.898, 12.074], [6.903, 3.788, 12.379], [0.182, 7.358, 10.046], [1.422, 7.532, 12.299], [7.866, 5.01, 7.634], [4.957, 4.532, 6.707], [5.914, 10.472, 8.106], [8.055, 0.093, 9.543], [1.022, 4.642, 8.597], [4.654, 8.32, 7.643], [6.063, 1.746, 10.435], [6.485, 8.824, 10.278], [7.579, 8.41, 7.934], [7.849, 2.363, 8.373], [7.301, 2.743, 13.607], [9.134, 9.117, 5.862], [0.314, 3.514, 11.901], [1.551, 3.405, 7.685], [7.416, 4.269, 9.956], [1.189, 8.236, 9.087], [3.386, 2.914, 11.345], [10.382, 7.547, 11.661], [3.233, 5.578, 11.994], [7.139, 3.821, 8.453], [4.999, 4.506, 10.507], [9.204, 5.132, 5.491], [3.419, 4.499, 10.829], [6.347, 9.361, 5.829], [3.873, 10.435, 6.231], [2.324, 4.821, 9.644], [2.27, 6.37, 13.047], [7.524, 7.031, 5.748], [5.435, 8.223, 12.494], [0.991, 1.687, 10.185], [2.306, 0.413, 6.373], [4.555, 0.87, 12.462], [7.704, 5.474, 6.085], [7.001, 9.549, 8.929], [0.225, 5.644, 5.878], [2.143, 3.384, 6.143], [7.676, 8.526, 6.309], [5.615, 3.677, 7.924], [6.231, 4.824, 5.679], [2.024, 1.841, 5.639], [4.774, 6.994, 9.897], [8.903, 2.088, 10.773], [0.423, 7.21, 5.422], [0.58, 5.734, 7.472], [1.295, 9.807, 5.707], [1.266, 4.502, 5.314], [0.193, 8.676, 6.147], [5.795, 7.575, 11.05], [6.471, 4.715, 11.168], [7.638, 1.627, 9.834], [6.696, 6.286, 11.448], [4.486, 1.613, 11.058], [5.737, -0.197, 17.89], [0.614, 0.272, 14.632], [9.1, 6.258, 21.63], [3.438, 4.349, 16.493], [7.35, 9.01, 23.403], [5.603, 7.722, 23.024], [3.778, -0.312, 19.78], [2.105, 3.738, 21.44], [3.69, 7.645, 19.276], [3.854, 1.328, 23.462], [5.038, 2.366, 18.361], [7.361, 9.866, 19.822], [5.94, 7.228, 18.381], [9.107, 2.479, 23.028], [0.352, -0.106, 21.929], [5.608, 3.73, 21.443], [0.356, 1.328, 23.457], [0.587, 7.332, 15.448], [0.406, -0.263, 19.778], [9.52, 2.272, 18.136], [9.101, 7.722, 23.022], [9.253, 8.956, 19.293], [3.848, 9.012, 23.398], [7.352, 6.57, 23.45], [3.88, 4.81, 19.59], [2.629, 2.348, 14.313], [2.023, 6.523, 17.42], [1.976, 9.587, 17.538], [7.352, 5.139, 21.924], [7.446, 0.982, 18.154], [8.79, 4.834, 17.492], [4.136, 7.666, 16.394], [5.449, 8.97, 19.294], [2.069, 2.085, 18.207], [2.031, 8.775, 19.387], [3.849, 6.572, 23.45], [3.852, 3.767, 23.395], [4.008, 6.151, 17.887], [2.082, 2.7, 16.184], [0.348, 9.013, 23.394], [3.851, 5.141, 21.924], [7.351, 6.305, 17.303], [7.386, 5.045, 19.785], [7.356, 1.326, 23.464], [3.853, -0.106, 21.936], [0.354, 3.769, 23.391], [5.184, 7.819, 14.642], [5.606, 8.98, 21.445], [2.103, 6.26, 21.626], [5.607, 2.476, 23.03], [2.105, 1.008, 21.641], [8.778, 7.433, 18.069], [5.602, 6.254, 21.633], [0.409, 7.672, 19.448], [2.1, 8.984, 21.44], [9.104, 3.733, 21.44], [2.105, 2.48, 23.026], [5.605, 1.005, 21.648], [5.277, 3.012, 16.345], [5.208, 9.726, 14.64], [9.103, 1.008, 21.644], [7.354, -0.109, 21.937], [0.324, 4.714, 19.625], [5.792, 4.816, 17.496], [0.524, 1.024, 13.188], [2.101, 7.724, 23.019], [6.816, 6.99, 15.478], [5.775, 3.807, 19.4], [0.351, 5.143, 21.918], [7.357, 3.766, 23.398], [9.096, 8.983, 21.443], [9.01, 3.766, 19.274], [2.193, 8.321, 15.988], [0.353, 6.573, 23.446], [1.744, 2.46, 12.685], [7.209, 2.29, 16.686], [7.362, 2.435, 19.592], [1.6, 5.518, 15.684], [9.039, -0.234, 17.833], [10.012, 4.636, 13.291], [0.566, 3.993, 16.148], [5.933, 2.855, 14.476], [6.055, 10.283, 12.966], [9.621, 6.443, 12.598], [9.21, 3.165, 16.263], [9.79, 7.972, 14.123], [0.058, 6.213, 18.183], [2.056, 9.931, 14.732], [1.388, 5.236, 13.763], [3.773, 0.711, 14.42], [0.379, 0.816, 17.971], [9.792, 9.838, 14.591], [3.214, 7.109, 14.17], [8.658, 3.393, 14.267], [3.971, 1.504, 16.238], [9.302, 0.212, 12.742], [2.076, 3.648, 19.436], [3.797, 0.862, 18.113]]}, "run_times": ["melt and quench of 2 cells with the learned potential PET-MAD, 64 runs (168 atoms): 2,048 to 5,435 s each on 4 vCPUs (AMD EPYC, Intel Xeon).", "r²SCAN relaxation, 128 runs (168 atoms): 111 to 1,016 s each on 16 vCPUs (AMD EPYC, Intel Xeon).", "HSE06 single point, 4 runs (168 atoms): 385 to 671 s each on 16 vCPUs (AMD EPYC, Intel Xeon)."]}